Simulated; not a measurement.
{"formula": "ScMgZrCu", "space_group": "P4mm", "property": "orbital make-up of the electronic states", "method": {"name": "r²SCAN, with Löwdin's projections of the states", "program": "our DFT code", "known_error": "In our tests on 61 crystals, our DFT code and VASP agreed within 0.05 eV on a centre and 1 point on a share nine times in ten, but another choice of orbitals often changes a share by 10 to 60% of itself, and typically moves a centre by 0.1 eV, or by 0.3 for an early metal's d and 0.7 for a metal's p."}, "notes": ["Our DFT code projects the states on free atoms' orbitals, made orthogonal by Löwdin's method, and our own script averages over energy, so counts and shares are approximate.", "A shell's centre is the mean energy of the middle 80% of its filled states, over all its element's atoms, and its marks are the means around their 10% and 90% points. Its count includes its share of the bonds, so a formally empty shell has one too.", "Energies are from the Fermi level, and states are counted down to −12 eV, or −17 for Sc 3d and Zr 4d. A shell may have gaps between its marks, so its centre is a mean and needn't be a level. Weight in a distant band can pull a mark far out, and the centre too.", "Densities of states are of both spins, and are converged to about 5%, except beside narrow peaks and in dips. Those at the Fermi level are averaged over about 0.1 eV, so beside a steep edge they take in its tail.", "The rest of the states lies in shells that aren't named, such as most elements' outer s, or in no orbital, as between the atoms. Most metals' empty p shells aren't projected on, so their neighbours' counts and shares take in part of that weight.", "The d shell of Sc is wide enough to take in part of the neighbours' states, so its weight in the filled states and at the Fermi level can be too high."], "caution": "The crystal's structure or ground state is in some doubt; see the notes after the results.", "structure": {"cell": {"a": 3.118, "c": 8.118}, "sites": [["Sc", "1a", 0, 0, 0], ["Mg", "1a", 0, 0, 0.4138], ["Zr", "1b", 0.5, 0.5, 0.7162], ["Cu", "1b", 0.5, 0.5, 0.2095]], "relaxed_in": "r²SCAN", "starting_structure": "a calculated one from the Alexandria database"}, "values": {"filled_shells": {"Sc 3d": {"electrons_per_atom": 1.9, "centre_eV": -1.22, "lower_mark_eV": -3.4, "upper_mark_eV": -0.2}, "Zr 4d": {"electrons_per_atom": 3.3, "centre_eV": -0.95, "lower_mark_eV": -2.3, "upper_mark_eV": -0.2}, "Cu 3d": {"electrons_per_atom": 9.8, "centre_eV": -3.1, "lower_mark_eV": -3.6, "upper_mark_eV": -2.5}}, "states_at_the_fermi_level_per_eV_per_atom": 0.95, "mean_states_per_eV_per_atom_in_ranges_from_the_fermi_level": {"−1.5 to 0 eV": 0.88, "−0.3 to 0 eV": 1.29, "0 to 0.3 eV": 0.64, "0 to 1.5 eV": 0.65}, "shares_at_the_fermi_level_percent": {"Zr 4d": 44, "Sc 3d": 28, "Cu 3d": 2, "the rest": 26}, "states_at_the_fermi_level_per_eV_per_atom_of_its_element": {"Sc 3d": 1.05, "Zr 4d": 1.68, "Cu 3d": 0.086}}, "ground_state": {"method": "r²SCAN", "program": "our DFT code", "energy_above_hull_meV_per_atom": 90, "magnetic_order": "ferromagnetic", "kind_of_order_is_decided_in_this_method": false}, "notes_on_the_results": {"notes": ["Within 1.5 eV of the Fermi level the density of states, per eV and atom and averaged over about 0.1 eV, is highest (1.40) at −0.20 eV. It stays above half of that from −0.72 to +0.13 eV. Within 1.5 eV of the Fermi level it is lowest (0.38) at +0.45 eV.", "The remaining notes are on the crystal's structure and ground state.", "The magnetic order is undecided, since the lowest states are too close to rank with confidence. DFT often gives a metal weak moments that the real one lacks, so this one's may not be real."]}, "run_times": {"this_property": ["Our DFT code, r²SCAN single point with density of states (4 atoms, 605 k-points, 3,528-point k-mesh for the density of states, spin-polarised): 89 s on 4 vCPUs (AMD EPYC)."]}}